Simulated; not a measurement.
{"material": "amorphous Al₀.₈Hf₀.₂O₁.₆ on monolayer WSe₂", "family": "amorphous insulators on monolayer channels", "design": {"channel": "WSe2", "host": "Al", "guest": "Hf", "share": 0.2, "nitrogen": 0}, "what": "one cell of amorphous Al₀.₈Hf₀.₂O₁.₆", "formula": "Al36Hf9O72", "method": "Quenched from the melt with the learned potential PET-MAD, which also gave the vibrations, and relaxed with its cell in r²SCAN (our DFT code). The gap with vibrations is from one snapshot, so its difference from the gap at rest is noisy. A gap is at Γ. It passes over one filled level for every 20 anions, and up to as many empty ones that are spread over fewer than ten atoms. Our DFT code is version 0.2.0, and VASP is version 6.6.1, in our patched build r10. PET-MAD gives forces in two ways, as the gradient of its energy and by a quicker direct prediction, which needn't agree with it. This cell was quenched with the gradient, and the glasses in the method's own check against measurements with the direct forces. The optical permittivity is from r²SCAN in VASP.", "check_against_measurements": {"summary": "This method failed its check, against 20 barriers for holes by photoemission on MoS₂ and WS₂ of one or more layers. A change of insulator was 1.31 eV off (root mean square), where 0.5 was allowed and predicting no change gives 1.28. The values were 1.0 eV off, and the worst, one each of TiO₂ and ZnO, 2.5 eV. Three changes of channel on silica were 0.95 eV off, against 0.57. Six conduction edges by internal photoemission were from 0.4 eV too low to 1.4 eV too high. These figures are from before hydrogen was tethered to the anions in the melt. The channel's gap, which the barrier for electrons subtracts, is unchecked, as are the density, the permittivity and the bonds.", "properties": {}}, "caveats": ["By our own rule, a cell is partly crystallised if its cations' strongest Bragg peak is over half a perfect crystal's. Glassy ones have 0.15 to 0.4 of it, and some lie between.", "The hybrid's gaps of these glasses can miss those of real films by about 2 eV either way. Silica's is 9.9 eV against a measured 8.9 (Afanas'ev and Stesmans, 2000)."], "quench_ps": 14.1, "partly_crystallised": false, "density_g_cm3": 4.714, "optical_permittivity_zz": 3.084, "gap_ev": {"r2scan": 4.752, "hse06": 5.842, "dielectric_dependent_pbe0": 7.328, "dielectric_dependent_pbe0_with_vibrations": 7.079}, "cations": {"Al": {"anions_around": 4.583, "median_bond_angstrom": 1.814}, "Hf": {"anions_around": 6.444, "median_bond_angstrom": 2.118}}, "largest_force_left_ev_angstrom": 0.053, "structure_from_learned_potential": {"lattice_angstrom": [[10.98, 0.0, 0.0], [0.0, 10.98, 0.0], [0.0, 0.0, 10.98]], "sites_fractional": [["O", 0.1954, 0.0145, 0.5184], ["O", 0.6157, 0.6131, 0.5085], ["O", 0.3902, 0.0029, 0.7021], ["O", 0.819, 0.502, 0.5733], ["Al", 0.5762, 0.2177, 0.9486], ["Al", 0.6348, 0.7727, 0.7894], ["Al", 0.624, 0.4655, 0.4403], ["Al", 0.842, 0.2964, 0.8867], ["O", 0.4244, 0.822, 0.9394], ["O", 0.6267, 0.7987, 0.3711], ["O", 0.6149, 0.381, 0.5885], ["Al", 0.28, 0.2272, 0.9424], ["Hf", 0.7903, 0.0004, 0.9736], ["O", 0.9892, 0.5466, 0.3211], ["Al", 0.765, 0.6559, 0.5541], ["Al", 0.699, 0.7948, 0.2312], ["Al", 0.2757, 0.6332, 0.6194], ["O", 0.2686, 0.4129, 0.9496], ["O", 0.7077, 0.4835, 0.3097], ["Al", 0.1872, 0.4065, 0.5354], ["O", 0.6346, 0.0029, 0.5988], ["Al", 0.4383, 0.3103, 0.265], ["O", 0.0271, 0.0436, 0.2919], ["Al", 0.7466, 0.408, 0.6768], ["O", 0.5908, 0.7313, 0.1238], ["O", 0.1294, 0.2077, 0.0062], ["Al", 0.9751, 0.245, 0.6467], ["Hf", 0.262, 0.1351, 0.657], ["O", 0.2629, 0.9544, 0.2824], ["O", 0.9112, 0.6852, 0.4947], ["O", 0.8514, 0.062, 0.166], ["O", 0.8367, 0.2836, 0.7247], ["O", 0.7963, 0.5272, 0.0421], ["Al", 0.9808, 0.549, 0.5856], ["O", 0.5864, 0.1594, 0.8056], ["O", 0.2093, 0.8517, 0.0636], ["O", 0.9839, 0.8953, 0.5872], ["O", 0.7534, 0.7599, 0.6792], ["O", 0.2437, 0.6504, 0.2162], ["Al", 0.132, 0.8658, 0.523], ["Al", 0.3217, 0.9319, 0.9896], ["Al", 0.6483, 0.4966, 0.9287], ["O", 0.2426, 0.7952, 0.6241], ["Hf", 0.9208, 0.5724, 0.9145], ["O", 0.6618, 0.1157, 0.038], ["O", 0.4864, 0.7643, 0.7234], ["O", 0.6543, 0.8886, 0.9028], ["O", 0.6835, 0.9242, 0.136], ["Al", 0.0861, 0.4304, 0.2872], ["O", 0.2201, 0.4447, 0.3793], ["Al", 0.556, 0.8678, 0.0358], ["Al", 0.5291, 0.0896, 0.6821], ["Hf", 0.0622, 0.0605, 0.8968], ["O", 0.9147, 0.308, 0.1282], ["O", 0.6993, 0.3282, 0.9608], ["O", 0.3743, 0.4347, 0.1859], ["O", 0.3364, 0.1804, 0.2756], ["O", 0.5733, 0.4772, 0.0787], ["Al", 0.933, 0.1883, 0.2459], ["Al", 0.4602, 0.3398, 0.5603], ["O", 0.4922, 0.4285, 0.8648], ["Al", 0.1911, 0.8092, 0.2315], ["O", 0.1425, 0.5661, 0.5717], ["Al", 0.4297, 0.6754, 0.8681], ["O", 0.8525, 0.9724, 0.7777], ["O", 0.8962, 0.1503, 0.9248], ["O", 0.0877, 0.8787, 0.8447], ["O", 0.7875, 0.2394, 0.2977], ["Al", 0.3415, 0.4286, 0.7937], ["O", 0.1253, 0.4425, 0.1321], ["O", 0.4275, 0.2489, 0.0117], ["O", 0.9151, 0.1492, 0.5378], ["Al", 0.3239, 0.5602, 0.331], ["Al", 0.0465, 0.3387, 0.0418], ["O", 0.5927, 0.6464, 0.8834], ["O", 0.0331, 0.3833, 0.594], ["Al", 0.5023, 0.7081, 0.4341], ["O", 0.4805, 0.383, 0.4064], ["O", 0.3219, 0.595, 0.7732], ["O", 0.9749, 0.391, 0.9082], ["O", 0.3614, 0.6317, 0.4818], ["O", 0.9682, 0.6239, 0.7358], ["Al", 0.2171, 0.5629, 0.0673], ["Al", 0.4969, 0.6053, 0.1425], ["Hf", 0.9426, 0.8107, 0.7522], ["Al", 0.4208, 0.4191, 0.0221], ["Al", 0.9729, 0.7035, 0.3391], ["Al", 0.0594, 0.7987, 0.0062], ["O", 0.7626, 0.4927, 0.8111], ["O", 0.2098, 0.2412, 0.5152], ["O", 0.898, 0.7568, 0.9284], ["Hf", 0.1765, 0.1229, 0.3657], ["Al", 0.392, 0.8587, 0.6378], ["O", 0.4389, 0.9794, 0.0955], ["O", 0.7488, 0.0035, 0.4034], ["Al", 0.396, 0.0299, 0.241], ["O", 0.0633, 0.2685, 0.3103], ["O", 0.46, 0.8584, 0.495], ["O", 0.8515, 0.8049, 0.2745], ["O", 0.9754, 0.9499, 0.0308], ["O", 0.5294, 0.0351, 0.327], ["Al", 0.5949, 0.9434, 0.4448], ["Hf", 0.7382, 0.3864, 0.1669], ["O", 0.0377, 0.7894, 0.1779], ["O", 0.0935, 0.6343, 0.9842], ["O", 0.381, 0.5996, 0.0201], ["Hf", 0.6805, 0.1034, 0.2336], ["O", 0.2587, 0.0583, 0.9116], ["O", 0.4725, 0.621, 0.2975], ["Al", 0.9466, 0.9287, 0.202], ["Hf", 0.829, 0.0049, 0.5697], ["O", 0.5817, 0.2653, 0.2064], ["O", 0.1133, 0.7879, 0.3859], ["O", 0.3352, 0.423, 0.6219], ["O", 0.4396, 0.1875, 0.5879], ["O", 0.0813, 0.1491, 0.732], ["O", 0.2994, 0.2638, 0.785]]}, "structure_after_r2scan": {"lattice_angstrom": [[10.93, 0.052, -0.279], [0.052, 11.07, -0.007], [-0.279, -0.007, 10.866]], "sites_fractional": [["O", 0.1964, 0.0141, 0.5224], ["O", 0.613, 0.6117, 0.514], ["O", 0.3999, 0.0016, 0.7047], ["O", 0.8212, 0.5039, 0.5755], ["Al", 0.5724, 0.2247, 0.9479], ["Al", 0.6384, 0.7681, 0.7928], ["Al", 0.6094, 0.4708, 0.434], ["Al", 0.8347, 0.305, 0.8809], ["O", 0.4217, 0.8227, 0.9356], ["O", 0.6328, 0.7965, 0.3793], ["O", 0.6129, 0.3801, 0.5799], ["Al", 0.2748, 0.227, 0.9403], ["Hf", 0.7832, 0.0139, 0.9727], ["O", 0.9855, 0.5481, 0.3136], ["Al", 0.7651, 0.6556, 0.5523], ["Al", 0.7, 0.8016, 0.2377], ["Al", 0.2786, 0.6352, 0.6151], ["O", 0.2665, 0.4178, 0.9468], ["O", 0.7059, 0.4817, 0.3157], ["Al", 0.1877, 0.4062, 0.5348], ["O", 0.6408, 0.0056, 0.5992], ["Al", 0.4319, 0.3072, 0.2602], ["O", 0.0295, 0.0438, 0.2924], ["Al", 0.7467, 0.4078, 0.6689], ["O", 0.5898, 0.7363, 0.1282], ["O", 0.1287, 0.2035, 0.0044], ["Al", 0.9759, 0.2485, 0.6414], ["Hf", 0.2635, 0.1315, 0.6644], ["O", 0.265, 0.9511, 0.2871], ["O", 0.9118, 0.6835, 0.4967], ["O", 0.8486, 0.0631, 0.1647], ["O", 0.837, 0.2818, 0.7158], ["O", 0.7981, 0.526, 0.0432], ["Al", 0.9829, 0.5472, 0.589], ["O", 0.5986, 0.1575, 0.8094], ["O", 0.2099, 0.8543, 0.0647], ["O", 0.9859, 0.8949, 0.5866], ["O", 0.754, 0.7569, 0.6822], ["O", 0.2467, 0.6492, 0.2163], ["Al", 0.1321, 0.868, 0.5232], ["Al", 0.3153, 0.9302, 0.9822], ["Al", 0.6506, 0.4942, 0.9332], ["O", 0.2468, 0.7962, 0.6239], ["Hf", 0.9244, 0.5711, 0.9206], ["O", 0.6519, 0.1191, 0.043], ["O", 0.4888, 0.761, 0.7222], ["O", 0.6545, 0.8879, 0.9041], ["O", 0.6786, 0.9288, 0.1415], ["Al", 0.0819, 0.4305, 0.2838], ["O", 0.2185, 0.4455, 0.3788], ["Al", 0.5541, 0.8724, 0.0359], ["Al", 0.5361, 0.0884, 0.683], ["Hf", 0.0504, 0.0579, 0.8885], ["O", 0.9157, 0.3065, 0.1302], ["O", 0.699, 0.3282, 0.9691], ["O", 0.3679, 0.4344, 0.1816], ["O", 0.3328, 0.1786, 0.2721], ["O", 0.575, 0.4782, 0.0843], ["Al", 0.9342, 0.1866, 0.2473], ["Al", 0.4574, 0.3372, 0.5584], ["O", 0.4932, 0.4226, 0.8684], ["Al", 0.1926, 0.8073, 0.2326], ["O", 0.1432, 0.5661, 0.5714], ["Al", 0.4315, 0.6763, 0.868], ["O", 0.865, 0.9769, 0.7763], ["O", 0.8886, 0.1571, 0.9225], ["O", 0.0881, 0.8745, 0.8473], ["O", 0.7917, 0.2389, 0.2988], ["Al", 0.3403, 0.4297, 0.7924], ["O", 0.1227, 0.4402, 0.1298], ["O", 0.4249, 0.2502, 0.0126], ["O", 0.9207, 0.1513, 0.5281], ["Al", 0.3276, 0.5534, 0.3307], ["Al", 0.0438, 0.3313, 0.0429], ["O", 0.5962, 0.6433, 0.8863], ["O", 0.0357, 0.3843, 0.5927], ["Al", 0.5025, 0.7099, 0.4363], ["O", 0.4656, 0.3865, 0.4031], ["O", 0.3245, 0.5946, 0.7713], ["O", 0.974, 0.39, 0.9076], ["O", 0.362, 0.634, 0.4793], ["O", 0.9708, 0.6189, 0.7399], ["Al", 0.2208, 0.5556, 0.0679], ["Al", 0.5025, 0.6089, 0.1441], ["Hf", 0.9426, 0.804, 0.7497], ["Al", 0.4212, 0.4209, 0.0224], ["Al", 0.9732, 0.7026, 0.3422], ["Al", 0.0592, 0.7996, 0.005], ["O", 0.7601, 0.4773, 0.8135], ["O", 0.2116, 0.2406, 0.5193], ["O", 0.8984, 0.7536, 0.9239], ["Hf", 0.18, 0.1237, 0.3682], ["Al", 0.3958, 0.8601, 0.636], ["O", 0.4333, 0.9803, 0.0928], ["O", 0.7492, 0.0025, 0.403], ["Al", 0.3917, 0.0282, 0.2389], ["O", 0.066, 0.2687, 0.3119], ["O", 0.462, 0.8596, 0.4934], ["O", 0.8559, 0.8083, 0.2754], ["O", 0.9676, 0.9519, 0.0263], ["O", 0.5281, 0.0353, 0.3278], ["Al", 0.5972, 0.943, 0.4466], ["Hf", 0.74, 0.3855, 0.1733], ["O", 0.0375, 0.7923, 0.1731], ["O", 0.0957, 0.6347, 0.9866], ["O", 0.3842, 0.6008, 0.0198], ["Hf", 0.678, 0.1049, 0.2373], ["O", 0.2538, 0.0581, 0.8981], ["O", 0.4789, 0.6137, 0.3009], ["Al", 0.9471, 0.9292, 0.1992], ["Hf", 0.8364, 0.0117, 0.5705], ["O", 0.579, 0.2675, 0.2147], ["O", 0.1134, 0.7867, 0.3867], ["O", 0.338, 0.4231, 0.6212], ["O", 0.4402, 0.187, 0.5919], ["O", 0.0797, 0.1508, 0.7296], ["O", 0.2967, 0.2676, 0.7845]]}, "run_times": ["r²SCAN and HSE06 on the channel in our DFT code, 2 runs (3 to 12 atoms): 24 to 45 s each on 16 vCPUs (AMD EPYC, Intel Xeon).", "melt and quench of the film with PET-MAD, 16 runs (155 atoms): 2,540 to 5,944 s each on 4 vCPUs (AMD EPYC).", "relaxation of the sheet on the film with PET-MAD and D3, 16 runs (191 atoms): 163 to 2,633 s each on 4 vCPUs (AMD EPYC, Intel Xeon).", "r²SCAN+rVV10 relaxation of the stack in our DFT code, 16 runs (191 atoms): 76 to 162 s each on 16 vCPUs (AMD EPYC, Intel Xeon).", "melt, quench and vibrations of the glass with PET-MAD, on its energy's gradient, 6 runs (117 atoms): 4,605 to 6,360 s each on 4 vCPUs (AMD EPYC).", "r²SCAN relaxation of the glass in our DFT code, 6 runs (117 atoms): 74 to 332 s each on 16 vCPUs (AMD EPYC).", "levels of the glass in our DFT code, once with HSE06 and twice with dielectric-dependent PBE0, 6 runs (117 atoms): 200 to 386 s each on 16 vCPUs (AMD EPYC)."]}